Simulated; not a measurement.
{"formula": "Rb3NaHg2H8", "space_group": "P-3m1", "property": "spin–orbit splittings at the band edges", "method": {"name": "r²SCAN with spin–orbit coupling", "program": "dft", "known_error": "In our tests on 11 semiconductors with no atom heavier than tellurium, r²SCAN's split-off energies were typically 5% under the measured ones (in Carrier and Wei, arXiv:cond-mat/0403409), while its gaps are usually too narrow, and its spin splittings have had only one test against measurement (Sakano et al., arXiv:1205.3005)."}, "notes": ["The bands, and so the gap, were made self-consistent with spin–orbit coupling, with no atom moved.", "The crystal has an inversion, which with time reversal keeps every level twofold, so no band's spins are split.", "Coordinates of k are in the reciprocal axes of the conventional cell.", "The remaining notes are on the crystal's structure and ground state.", "The gap in r²SCAN is typically 20 to 30% too narrow, by our tests."], "structure": {"cell": {"a": 6.128, "c": 8.129}, "sites": [["Rb", "1a", 0, 0, 0], ["Rb", "2d", "1/3", "2/3", 0.3257], ["Na", "1b", 0, 0, 0.5], ["Hg", "2d", "1/3", "2/3", 0.7676], ["H", "2d", "1/3", "2/3", 0.9803], ["H", "6i", 0.1763, 0.8237, 0.6741]], "relaxed_in": "r²SCAN", "starting_structure": "a calculated one from the Alexandria database"}, "values": {"r²SCAN_gap_without_the_coupling_eV": 3.55, "r²SCAN_gap_with_the_coupling_eV": 3.52, "valence_top_at": "near k = (0.17, 0, 0.04)", "conduction_bottom_at": "near k = (0, 0, 0.17)", "valence_spin_splitting_meV": 0, "valence_spin_splitting_coefficient_α_eV_Å": 0, "conduction_spin_splitting_meV": 0, "conduction_spin_splitting_coefficient_α_eV_Å": 0}, "ground_state": {"method": "r²SCAN", "program": "dft", "energy_above_hull_meV_per_atom": 25, "magnetic_order": "none"}, "notes_on_the_results": {"notes": ["Without the coupling, neither edge is a threefold level that lies clear of the other bands, so no split-off energy is given."]}, "run_times": {"this_property": ["r²SCAN+SOC single point with band energies (14 atoms, 36 k-points, with a search for the band edges over many further k-points): 10 s on 16 vCPUs (Intel Xeon)."]}}